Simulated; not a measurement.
{"formula": "CsUSe2", "space_group": "R-3m", "property": "magnetic ground state among collinear orders", "method": {"name": "r²SCAN+rVV10", "program": "dft", "known_error": "On compounds of Ce, Yb and the actinides in our tests, it told rightly whether a magnet has a net moment or is an antiferromagnet in 29 of 41, and gave moments to 30 of 43 that have no magnetic order. Its competing phases and elements may have used any of our builds. Put on one zero, their energies agreed within 0.13 meV per atom in nine of ten, but about one magnetic run in fifty ended in another state."}, "notes": ["The moments are spins alone, and a site's is that within a sphere whose radius is about 0.4 of its atom's shortest bond.", "The values with spin–orbit coupling rest on a further run, with no atom moved and the spins started along c. All the others leave it out. A small change in an actinide's spin doesn't show that the coupling matters little.", "The polarisation is averaged over about 0.1 eV.", "A partly filled 5f shell has several states in r²SCAN, and a calculation can end in one that is up to 0.1 eV per atom above the lowest, with another gap and another ranking of the magnetic orders.", "The moments on uranium are the spins alone, without the orbital moment, which opposes the spin and is usually as large or larger. The real moments on uranium, and their order, may be quite different, or they may vanish.", "r²SCAN+rVV10 can give a metal moments that are too large, or that the real one lacks, and can choose the wrong order."], "caution": "Some of these results are doubtful; see the notes after them.", "structure": {"cell": {"a": 4.297, "c": 25.226}, "sites": [["Cs", "3a", 0, 0, 0], ["U", "3b", 0, 0, 0.5], ["Se", "6c", 0, 0, 0.2309]], "relaxed_in": "r²SCAN+rVV10", "starting_structure": "a calculated one from the Alexandria database"}, "values": {"magnetic_order": "ferromagnetic", "kind_of_order_is_decided_in_this_method": false, "net_moment_μB_per_formula_unit": 3.0, "magnetisation_T": 0.26, "site_moments_μB": {"U": 2.65, "Se": -0.04}, "spin_polarisation_at_fermi_level_percent": 100, "whole_band_gap_of_the_insulating_spin_eV": 2.71, "with_spin_orbit": {"sizes_of_spin_moments_μB": {"U": 2.52}, "net_spin_moment_μB_per_formula_unit": 2.89}, "without_it_on_the_same_k_points": {"sizes_of_spin_moments_μB": {"U": 2.65}, "net_spin_moment_μB_per_formula_unit": 3.0}, "list_of_orders": [{"order": "parallel spins", "energy_meV_per_magnetic_atom": 0}, {"order": "spins opposed in none of the U–U pairs at 4.30 Å, none at 7.45 Å and all at 8.76 Å", "energy_meV_per_magnetic_atom": 1.8}, {"order": "spins opposed in 1/3 of the U–U pairs at 4.30 Å, 2/3 at 7.45 Å and 1/6 at 8.76 Å", "energy_meV_per_magnetic_atom": 20}, {"order": "spins opposed in 2/3 of the U–U pairs at 4.30 Å, 2/3 at 7.45 Å and 2/3 at 8.76 Å", "energy_meV_per_magnetic_atom": 31}]}, "ground_state": {"method": "r²SCAN+rVV10", "program": "dft", "energy_above_hull_meV_per_atom": 0}, "notes_on_the_results": {"notes": ["By their coarse meshes of k-points, the list's energies can be several meV off.", "The magnetic order is undecided, since the lowest states are too close to rank with confidence. One of them has opposed spins and no net moment, and the values are for another.", "This is the lowest state found from seven collinear starts. The list's distances and energies, per U, are from rougher runs with fewer k-points, on the structure relaxed from parallel spins. With the full k-points, and relaxed only where that promised a gain, the best other state lies 1.4 meV per U higher. The list leaves out further states, from +32 up.", "It is a half-metal, with its gap in the minority spin. r²SCAN puts the filled 5f levels of uranium too high and the empty ones too low, which can close a gap, and then makes its magnetic order and spin polarisation unreliable.", "The ground state's bands, in r²SCAN+rVV10, touch or overlap only slightly, and that functional can close a real gap.", "Spin–orbit coupling takes the ground state's density of states at the Fermi level from 0.10 to 0.25 per eV per atom."]}}